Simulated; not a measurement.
{"formula": "Na4ThW4O16", "space_group": "I4_1/a", "property": "electric field gradients and quadrupole couplings", "method": {"name": "r²SCAN", "program": "dft", "known_error": "In our tests on 74 crystals, 83 quadrupole couplings of various elements lay typically 10% from the measured ones, and within 25% four times in five, though small ones can be far off."}, "notes": ["The gradients are for atoms at rest. Vzz is the tensor's principal value of largest size. A coupling is the size of eQVzz/h, for the isotope's tabulated quadrupole moment Q (Stone, IAEA, INDC(NDS)-0833, 2021). A site's number counts its element's sites in the structure's order.", "Spin–orbit coupling is left out, which can move the gradients at and beside Th and W. In our tests it moved some heavy elements' by next to nothing, and Bi's in Bi₂Se₃ by over half.", "We haven't compared a gradient at Th and W with measurement, so the known error doesn't cover it.", "The remaining notes are on the crystal's structure and ground state.", "In a wide-gap oxide of Ti, V, Nb, Ta, Mo or W, the gap in r²SCAN is typically 0 to 15% below the measured edge of absorption, by our tests."], "values": {"sites": {"Na": {"Vzz_1e21_V_per_m2": 1.01, "asymmetry": 0.74, "Vzz_axis": "at 82° to its shortest bond (to O)", "isotope": "23Na", "quadrupole_coupling_size_MHz": 2.54, "highest_NQR_line_MHz": 1.38}, "Th": {"Vzz_1e21_V_per_m2": -20.0, "asymmetry": 0.0, "isotope": "229Th", "quadrupole_coupling_size_MHz": 1503, "highest_NQR_line_MHz": 451}, "W": {"Vzz_1e21_V_per_m2": 7.94, "asymmetry": 0.74}, "O1": {"Vzz_1e21_V_per_m2": -1.34, "asymmetry": 0.41, "isotope": "17O", "quadrupole_coupling_size_MHz": 0.83, "highest_NQR_line_MHz": 0.241}, "O2": {"Vzz_1e21_V_per_m2": 2.93, "asymmetry": 0.66, "isotope": "17O", "quadrupole_coupling_size_MHz": 1.81, "highest_NQR_line_MHz": 0.507}, "O3": {"Vzz_1e21_V_per_m2": 2.82, "asymmetry": 0.37, "isotope": "17O", "quadrupole_coupling_size_MHz": 1.75, "highest_NQR_line_MHz": 0.511}, "O4": {"Vzz_1e21_V_per_m2": -1.54, "asymmetry": 0.5, "isotope": "17O", "quadrupole_coupling_size_MHz": 0.95, "highest_NQR_line_MHz": 0.273}}}, "structure": {"origin_choice": 2, "cell": {"a": 11.504, "c": 11.752}, "sites": [["Na", "16f", 0.1199, 0.0317, 0.3447], ["Th", "4a", 0, 0.25, 0.125], ["W", "16f", 0.0913, 0.0677, 0.8675], ["O", "16f", 0.0402, 0.4099, 0.7964], ["O", "16f", 0.0604, 0.3634, 0.2875], ["O", "16f", 0.0867, 0.4281, 0.0585], ["O", "16f", 0.1815, 0.4556, 0.4816]], "relaxed_in": "r²SCAN", "starting_structure": "a measured one from the Crystallography Open Database"}, "ground_state": {"method": "r²SCAN", "program": "dft", "energy_above_hull_meV_per_atom": 0, "magnetic_order": "none"}, "run_times": {"this_property": ["r²SCAN single point with electric field gradients (50 atoms, 4×4×4 k-mesh): 18 s on 16 vCPUs (AMD EPYC)."]}}